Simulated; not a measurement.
{"series": "The residual resistivity of amorphous Ti–Al–O with Ti:Al about 3:2", "what_changes": "the share of O", "about": "These values are gathered from the members' own records, and the series may have further members that aren't given here. A pair of members is compared in the methods that have both. The methods disagree on it if two put it in opposite orders, each by more than any stated margin, and it's otherwise too close to tell if one is within that margin. Signs are counted likewise. A percentage is null where the mean size is within the margin. Agreement between methods doesn't show that they're right.", "quantities": [{"quantity": "the residual resistivity, in µΩ·cm", "methods_and_checks": ["The Kubo–Greenwood formula on plane-wave DFT in VASP, with our own extrapolation from an added scattering rate η to none, in three glasses of about 140 atoms that a learned potential quenched, with their atoms at rest after relaxations by a learned potential and then PBEsol. The cells' scatter leaves a value unsure by several per cent or more, in all the methods alike, so close members' order is unsure. We haven't tested the size of the glass's cell, or the speed of its quench. This method missed its lab check on glasses. r²SCAN (or PBEsol, for one with moments) was off by a factor of 1.5 on average, where our limit for passing is 1.35, against the measured resistivities of 14 amorphous alloys of transition metals with Si, Al or N. It was too low for 12 of them, and sevenfold too low for the richest in Si. It also put two of Ti with Si in the wrong order, among three pairs that differ only in composition. All were of two elements, only one had N, and none had Cu, Ru, Rh, Ir, B, C, O or two transition metals."], "members": [{"member": "10.0 at.% O", "r²SCAN": 214.0, "PBEsol": 201.0, "LDA": 198.0}, {"member": "25.0 at.% O", "r²SCAN": 247.0, "PBEsol": 232.0, "LDA": 230.0}, {"member": "40.0 at.% O", "note": "Above about 300 µΩ·cm, localisation and the functionals' too small gaps matter, so the true value may be far higher. Its elements have begun to part, on the scale of the whole cell, so the value may depend on the cell's size. A relaxation stopped early, with forces of up to 0.27 eV/Å and pressures of up to 0.2 GPa.", "r²SCAN": 417.0, "PBEsol": 382.0, "LDA": 376.0}], "agreement": {"margin": 10.0, "all methods": {"on_each_member's_sign": {"agree": 3, "disagree": 0}, "on_each_pair's_order": {"agree": 3, "disagree": 0}}, "PBEsol against r²SCAN": {"on_each_member's_sign": {"agree": 3, "disagree": 0}, "on_each_pair's_order": {"agree": 3, "disagree": 0}, "mean_difference": -21.0, "mean_absolute_difference_as_percent_of_the_mean_size": 7.2, "mean_absolute_difference_in_changes_between_members_as_percent_of_their_mean_size": 10.8}, "LDA against r²SCAN": {"on_each_member's_sign": {"agree": 3, "disagree": 0}, "on_each_pair's_order": {"agree": 3, "disagree": 0}, "mean_difference": -24.7, "mean_absolute_difference_as_percent_of_the_mean_size": 8.4, "mean_absolute_difference_in_changes_between_members_as_percent_of_their_mean_size": 12.3}}}]}